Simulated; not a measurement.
{"formula": "V2Ir9Cu", "space_group": "P4/mmm", "property": "Bader charges", "method": {"name": "r²SCAN, with Bader's analysis of the density", "program": "our DFT code", "known_error": "In our tests on over 100 crystals, our DFT code's and VASP's mean charges of an element differed by 0.01 e in the median, and by about 0.3 e at most, in perchlorates, where our DFT code's match a calculation with all the electrons."}, "notes": ["Sites are numbered by element in the order of the structure's list, and are given only where an element's atoms differ by 0.05 e or more.", "A Bader charge is not an oxidation state: in a salt it's usually smaller, and in an alloy it also counts how the atoms share the space.", "Our own script averages the atoms' charges, and gives any maximum of the density on a bond between two like atoms of a non-metal or metalloid to those atoms.", "Electrons between the atoms, as in an electride, count as an atom's unless the density has a maximum there.", "The values leave out spin–orbit coupling."], "structure": {"cell": {"a": 3.808, "c": 11.414}, "sites": [["V", "2g", 0, 0, 0.3265], ["Ir", "1c", 0.5, 0.5, 0], ["Ir", "2e", 0, 0.5, 0.5], ["Ir", "2h", 0.5, 0.5, 0.335], ["Ir", "4i", 0, 0.5, 0.1709], ["Cu", "1a", 0, 0, 0]], "relaxed_in": "r²SCAN", "starting_structure": "a calculated one from the Alexandria database"}, "values": {"mean_charges_e": {"V": 1.42, "Ir": -0.36, "Cu": 0.4}, "charges_of_unlike_sites_e": {"Ir1": -0.23, "Ir2": -0.43, "Ir3": -0.41, "Ir4": -0.33}, "mean_basin_volumes_Å3": {"V": 8.3, "Ir": 15.5, "Cu": 9.8}}, "ground_state": {"method": "r²SCAN", "program": "our DFT code", "energy_above_hull_meV_per_atom": 46, "magnetic_order": "none"}, "run_times": {"this_property": ["Our DFT code, r²SCAN single point with Bader charges (12 atoms, 486 k-points): 69 s on 4 vCPUs (Intel Xeon)."]}}